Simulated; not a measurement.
{"formula": "Y6AuTe5", "space_group": "C2/m", "property": "optical response and colour of a metal", "method": {"name": "r²SCAN+rVV10", "program": "dft", "known_error": "In our tests on 21 metals, its reflectance near 633 nm missed the measured one by 4 percentage points in the median, but by 19 to 28 in copper, TiN and AuAl₂, and in an earlier test by 38 in VN."}, "notes": ["The spectrum is that of independent particles, without local fields or spin–orbit coupling. The free electrons' damping isn't calculated, but taken as 0.1 eV. The transitions between bands are smeared by 0.1 eV, and their lifetimes, which would smooth peaks and dips, are left out.", "A reflectance is a flat surface's at normal incidence, and the colour is that of its mirror reflection in daylight. They and ε are means over polarisations. The film is free-standing and has that mean ε, and the sunlight is AM1.5G. The sphere is far smaller than the wavelength, and a value for a range is a mean over photon energy. The dip is the lowest clear local minimum from 390 to 750 nm, and its place is only rough.", "The lowest plasmon is taken as the first energy at which ε₁ rises through zero with an ε₂ under 2, or under 5 if that zero is sharp. The strongest peak of energy loss can lie far higher. Over 8 eV ε₁ often grazes zero, so the plasmon can be many eV wide, and another zero could have counted. Its energy hasn't been tested against measurement."], "structure": {"cell": {"a": 7.53, "b": 12.989, "c": 7.504, "beta": 109.32}, "sites": [["Y", "4i", 0.2275, 0, 0.7601], ["Y", "8j", 0.2305, 0.1543, 0.2313], ["Au", "2a", 0, 0, 0], ["Te", "2d", 0, 0.5, 0.5], ["Te", "4g", 0, 0.3356, 0], ["Te", "4h", 0, 0.1776, 0.5]], "relaxed_in": "r²SCAN+rVV10", "starting_structure": "a calculated one from the Alexandria database"}, "values": {"unscreened_plasma_energy_of_free_electrons_eV": 2.39, "least_unscreened_plasma_energy_over_polarisations_eV": 2.25, "polarisation_of_plasmon_and_onset": "none, as they are those of the mean ε", "lowest_plasmon_eV": 15.44, "interband_onset_eV": null, "reflectance_percent": {"450 nm": 24, "550 nm": 27, "633 nm": 34, "650 nm": 35}, "permittivity_at_633_nm": {"ε1": 1.4, "ε2": 7.4}, "dip_in_reflectance": {"wavelength_nm": 470, "reflectance_percent": 23}, "interband_ε2": {"0.5 eV": 21, "0.75 eV": 22, "1 eV": 20, "1.25 eV": 16, "1.5 eV": 12, "2 eV": 7.1, "3 eV": 5.3, "5 eV": 8.8}, "colour_CIELAB": {"L*": 60, "a*": 6, "b*": 7, "C*": 9}, "sunlight_absorbed_by_an_opaque_piece_percent": 61, "daylight_through_a_10_nm_film_percent": 56, "width_of_hyperbolic_range_eV": 0.0, "absorption_of_a_small_sphere_in_water_um2_per_um3": {"400 to 700 nm": 17, "700 to 1350 nm": 9.9}, "mean_interband_ε2_from_800_to_2500_nm": 18}, "ground_state": {"method": "r²SCAN+rVV10", "program": "dft", "energy_above_hull_meV_per_atom": 0, "magnetic_order": "none"}, "notes_on_the_results": {"notes": ["The free electrons' plasma energy is 2.39 eV (2.5 at 4° from a, 2.4 along b and 2.3 nearly perpendicular to the ab plane). The mean ε₁ first rises through zero at 0.50 eV, but with an ε₂ of 25 that is too damped to count as a plasmon. The lowest zero that is sharp, or has little loss, is the plasmon at 15.44 eV.", "Up to 8 eV, the mean ε₂ of the transitions between bands has a local peak of 9.7 at 5.6 eV. It is already over 1 at 0.3 eV, the lowest energy that is looked at, so no onset is given. A clear window, in which it stays under 1 just above the plasmon, is looked for only where the plasmon lies under 5 eV.", "At 633 nm, depending on the polarisation, the reflectance runs from 31 to 37%, a contrast of 6 points.", "Between 0.5 and 5 eV, a small sphere of it in water absorbs with its most prominent peak at 2.20 eV, where its cross-section for each volume is 20 μm² per μm³ and ε is 2.0 + 5.9i for the polarisation that absorbs most. By 5 eV that cross-section has risen further, to 39. The sphere's plasmon needs ε₁ near −3.5 and a small ε₂.", "From 1.04 eV to 1.82 eV, ε₁ is negative for one polarisation and positive for another, and that is the widest of several such stretches. But to count as hyperbolic it has to be larger in size than ε₂ in both, and no such range is 0.05 eV wide. Within that stretch it comes nearest at 1.32 eV, where ε is −2.3 + 13i along b and 2.8 + 16i nearly perpendicular to the ab plane."]}, "run_times": {"this_property": ["r²SCAN+rVV10 single point with independent-particle optics (12 atoms, 192 k-points, 48-point k-mesh for the optics, 209 bands, k·p interpolation between the k-points): 53 s on 16 vCPUs (AMD EPYC)."]}}